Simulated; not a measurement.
{"formula": "Cu2CdGeTeS3", "space_group": "Cm", "property": "point defect", "of": {"defect": "Cu vacancy"}, "method": {"name": "r²SCAN supercell at one k-point, searched from several starting structures in PBEsol, corrected for its size, and set against HSE06's band edges", "program": "VASP 6.6.1, with our DFT code for the band edges and the permittivity, and pydefect 0.10.1 for the correction"}, "notes": ["The remaining notes are on the crystal's structure and ground state.", "r²SCAN puts Cu's and Ag's filled d levels too high, so such a compound's gap is typically 0.6 to 1.1 eV too narrow, and can close."], "caution": "Some of these results are doubtful; see the notes after them.", "structure": {"cell": {"a": 8.033, "b": 7.992, "c": 6.672, "beta": 125.58}, "sites": [["Cu", "4b", 0, 0.2234, 0], ["Cd", "2a", 0.4881, 0, 0.4547], ["Ge", "2a", 0.9656, 0, 0.4669], ["Te", "2a", 0.3575, 0, 0.7596], ["S", "2a", 0.8784, 0, 0.7346], ["S", "4b", 0.3474, 0.2754, 0.2073]], "relaxed_in": "r²SCAN", "starting_structure": "a calculated one from the Open Quantum Materials Database"}, "values": {"host_band_gap_eV": 1.2, "stable_charges": [0, -1], "transition_levels": [{"charges": "0/-1", "above_valence_band_eV": 0.05, "below_conduction_band_eV": 1.15, "kind": "shallow acceptor"}], "formation_energy_with_fermi_level_at_valence_band_top_eV": {"0": 0.63, "-1": 0.68}, "formation_energy_with_fermi_level_in_mid_gap_eV": 0.08, "growth_for_these_energies": {"favours_the_defect": "most", "chemical_potentials_from_elements_at_0_K_eV": {"Cu": -0.38}, "in_equilibrium_with": ["the phases into which the crystal would decompose, in its place", "solid CdTe from the Materials Project", "solid GeTe from Alexandria", "solid Cu₂CdGeS₄ from the Materials Project", "solid GeS₂ from the Materials Project"]}, "opposite_growth": {"chemical_potentials_from_elements_at_0_K_eV": {"Cu": -0.3}, "in_equilibrium_with": ["the phases into which the crystal would decompose, in its place", "elemental Ge", "solid CdTe from the Materials Project", "solid GeTe from Alexandria", "solid Cu₅Ge₂S₇ (structure by analogy)", "solid Cu₂CdGeS₄ from the Materials Project"], "adds_to_formation_energy_eV": 0.07}}, "ground_state": {"method": "r²SCAN", "program": "our DFT code", "energy_above_hull_meV_per_atom": 41, "magnetic_order": "none"}, "notes_on_the_results": {"notes": ["Charges from +1 to −1 were calculated, in a supercell of 48 atoms whose images lie 10.4 Å apart. There, at one mean-value k-point, away from Γ, VASP relaxed six defect structures with PBEsol, and then, with r²SCAN, the best at each charge that the defect held. A relaxation stops, often at its first step in the second functional, once it is predicted to gain under 4 meV more in the first or 8 meV in the second, and that gain is counted. One that runs out of steps may have up to 50 meV left. The size correction (after Kumagai and Oba) uses a static permittivity of 11.2 to 11.7 by axis, from our DFT code's perturbation theory with r²SCAN. That functional gives this crystal a direct gap of only 0.50 eV, so the permittivity is a rough one, from a coarse k-mesh that avoids the points of high symmetry.", "Aligned by the mean electrostatic potential, HSE06's valence-band top lies 0.57 eV below r²SCAN's, and its conduction-band bottom 0.12 eV above r²SCAN's, whose gap is 0.51 eV with the supercell's settings. These values leave out spin–orbit coupling, which hardly changes the ground state's gap. Unless it is said below, a deep level stays put while those edges move, so its depth changes by that edge's shift.", "The level (0/−1) is shallow: no deeper state of its hole was found by a search that began in PBEsol, and a hydrogen-like model with a calculated band mass of 0.5 free-electron masses binds it by roughly 0.052 eV.", "At a charge of −1, its 3 nearest S (at first 2.29 to 2.32 Å away) move about 0.05 Å outwards, and its nearest Te (at first 2.58 Å away) moves about 0.3 Å inwards.", "These energies put the crystal 41 meV per atom above its competing phases of other formulas, so it is taken as level with them, which narrows the chemical potentials' range or fixes them.", "With the Fermi level less than 0.52 eV below the conduction-band bottom its energy is below zero, so it would form until it had pushed the Fermi level back."], "on_the_method": {"known_error": "This sort of defect wasn't checked systematically, but donors' levels deeper than 0.1 eV were 0.4 eV from measured ones on average, and anion vacancies' 0.6 eV; formation energies were 0.5 eV off for Schottky and Frenkel pairs, nearly all in halides, and a like calculation of neutral oxygen vacancies was 0.8 eV off."}}, "run_times": {"this_property": ["Our DFT code, r²SCAN single point (8 atoms, 60 k-points): 6 s on 4 vCPUs (AMD EPYC).", "Our DFT code, HSE06 single point with band energies (8 atoms, 80 k-points, bands at 1 k-point): 44 s on 16 vCPUs (AMD EPYC).", "Our DFT code, r²SCAN single point with band energies (8 atoms, 5×5×5 k-mesh, bands at 4 k-points): 11 s on 4 vCPUs (AMD EPYC).", "Our DFT code, r²SCAN DFPT permittivity and Born charges with their ground state (8 atoms, 48 k-points): 69 s on 16 vCPUs (AMD EPYC).", "Our DFT code, r²SCAN DFPT Γ-point phonons with their ground state (8 atoms, 48 k-points): 9.9 min on 16 vCPUs (AMD EPYC).", "pydefect, finite-size charge corrections, 5 runs: 1 to 2 s each on 4 vCPUs (AMD EPYC), summing to 8 s.", "Its runs, timed or not, include those on the perfect crystal, and any on an element, but not those behind its hull of competing phases."]}}